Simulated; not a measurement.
{"formula": "Th2U2N7", "space_group": "Fd-3m", "property": "optical response and colour of a metal", "method": {"name": "r²SCAN", "program": "dft", "known_error": "In our tests on 21 metals, its reflectance near 633 nm missed the measured one by 4 percentage points in the median, but by 19 to 28 in copper, TiN and AuAl₂, and in an earlier test by 38 in VN."}, "notes": ["The spectrum is that of independent particles, without local fields or spin–orbit coupling. The free electrons' damping isn't calculated, but taken as 0.1 eV. The transitions between bands are smeared by 0.1 eV, and their lifetimes, which would smooth peaks and dips, are left out.", "A reflectance is a flat surface's at normal incidence, and the colour is that of its mirror reflection in daylight. They and ε are means over polarisations. The film is free-standing and has that mean ε, and the sunlight is AM1.5G. The sphere is far smaller than the wavelength, and a value for a range is a mean over photon energy.", "The lowest plasmon is taken as the first energy at which ε₁ rises through zero with an ε₂ under 2, or under 5 if that zero is sharp. The strongest peak of energy loss can lie far higher. Over 8 eV ε₁ often grazes zero, so the plasmon can be many eV wide, and another zero could have counted. Its energy hasn't been tested against measurement.", "The remaining notes are on the crystal's structure and ground state.", "In our tests against measurement, r²SCAN bound U₂N₃ too strongly, by 0.12 to 0.15 eV per atom, though it had UN's formation energy right."], "values": {"unscreened_plasma_energy_of_free_electrons_eV": 1.43, "lowest_plasmon_eV": 13.22, "interband_onset_eV": null, "reflectance_percent": {"450 nm": 38, "550 nm": 31, "633 nm": 27, "650 nm": 26}, "permittivity_at_633_nm": {"ε1": 10, "ε2": 1.6}, "interband_ε2": {"0.5 eV": 24, "0.75 eV": 16, "1 eV": 4.3, "1.25 eV": 2.7, "1.5 eV": 1.7, "2 eV": 1.7, "3 eV": 7.9, "5 eV": 8.3}, "colour_CIELAB": {"L*": 63, "a*": -1, "b*": -7, "C*": 7}, "sunlight_absorbed_by_an_opaque_piece_percent": 70, "daylight_through_a_10_nm_film_percent": 57, "absorption_of_a_small_sphere_in_water_um2_per_um3": {"400 to 700 nm": 6.7, "700 to 1350 nm": 5.5}, "mean_interband_ε2_from_800_to_2500_nm": 8.9}, "structure": {"origin_choice": 2, "cell": {"a": 10.947}, "sites": [["Th", "16c", 0, 0, 0], ["U", "16d", 0.5, 0.5, 0.5], ["N", "8a", 0.125, 0.125, 0.125], ["N", "48f", 0.4133, 0.125, 0.125]], "relaxed_in": "r²SCAN", "starting_structure": "a calculated one from the Alexandria database"}, "ground_state": {"method": "r²SCAN", "program": "dft", "energy_above_hull_meV_per_atom": 24, "magnetic_order": "none"}, "notes_on_the_results": {"notes": ["The mean ε₁ first rises through zero at 0.23 eV, but with an ε₂ of 19 that is too damped to count as a plasmon. The lowest zero that is sharp, or has little loss, is the plasmon at 13.22 eV.", "Up to 8 eV, the mean ε₂ of the transitions between bands has local peaks of 25 at 0.6 eV, 11 at 2.8 eV and 11 at 5.8 eV. It is already over 1 at 0.3 eV, the lowest energy that is looked at, so no onset is given. A clear window, in which it stays under 1 just above the plasmon, is looked for only where the plasmon lies under 5 eV.", "Between 0.5 and 5 eV, a small sphere of it in water absorbs with its most prominent peak at 0.96 eV, where its cross-section for each volume is 15 μm² per μm³ and ε is −0.68 + 5.4i. By 5 eV that cross-section has risen further, to 25. The sphere's plasmon needs ε₁ near −3.5 and a small ε₂.", "Correlation, which makes the electrons of a narrow f band heavier, is left out, so the real plasma energies are probably lower. r²SCAN misplaces the f levels of uranium, so the transitions from or to them are unreliable.", "The remaining notes are on the crystal's structure and ground state.", "The ground state's Fermi level lies about 0.1 eV below a gap of about 1.4 eV, with 2 holes between them for every 22 atoms. DFT can miss strong correlation in the 5f bands of uranium, so the real states at the Fermi level may be quite different.", "Spin–orbit coupling takes the ground state's density of states at the Fermi level from 0.57 to 0.44 per eV per atom."]}, "run_times": {"this_property": ["r²SCAN single point with independent-particle optics (22 atoms, 6×6×6 k-mesh, 284 bands, k·p interpolation between the k-points): 2.6 min on 4 vCPUs (Intel Xeon)."]}}